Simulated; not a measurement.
{"formula": "HfRh3", "space_group": "Pm-3m", "property": "sound and Debye temperature", "units": {"Debye temperature": "K", "longitudinal speed of sound": "km/s", "transverse speed of sound": "km/s"}, "notes": ["The starting structure is a measured one from the Crystallography Open Database, with 4 atoms in the primitive cell.", "Each ground state has the lowest of a few collinear magnetic orders, which needn't be the real crystal's.", "A method without structure_from relaxed the crystal itself. Its time sums all of its runs on this crystal, with any search of magnetic orders. A method with structure_from starts from that ground state, whose runs its time leaves out, and so does one with relaxed_again_from, which then relaxes the crystal by its own method. Runs on elements and free atoms, which many crystals share, are mostly left out too. Machines differ, so like runs' times can differ severalfold. K-points are counted before symmetry."], "notes_on_several_methods": [{"methods": ["B3LYP, from the polycrystal's moduli", "PBE0, from the polycrystal's moduli", "r²SCAN0, from the polycrystal's moduli", "r²SCANh, from the polycrystal's moduli"], "note": "With unscreened exchange a metal's shear constants may be further off."}], "caution": "Some of these results are doubtful; see the notes after them.", "calculated": {"the local density approximation": [{"method": "LDA, from the elastic constants", "program": "our DFT code", "structure_from": "LDA", "calculation": "Christoffel's equation for sound", "values": {"longitudinal speed of sound": 5.64, "transverse speed of sound": 3.11, "Debye temperature": 420}, "vCPU_hours": 0.084, "longest_run": "Our DFT code, LDA relaxation in a fixed cell for the elastic constants (4 atoms, 19×19×19 k-mesh, 1 step): 13 s on 16 vCPUs (Intel Xeon)"}], "GGAs": [{"method": "AM05, from the elastic constants", "program": "VASP 6.6.1", "structure_from": "AM05", "calculation": "Christoffel's equation for sound", "values": {"longitudinal speed of sound": 5.54, "transverse speed of sound": 3.07, "Debye temperature": 412}}, {"method": "BLYP, from the elastic constants", "program": "our DFT code", "structure_from": "BLYP", "calculation": "Christoffel's equation for sound", "values": {"longitudinal speed of sound": 5.05, "transverse speed of sound": 2.76, "Debye temperature": 360}, "vCPU_hours": 0.1, "longest_run": "Our DFT code, BLYP relaxation in a fixed cell for the elastic constants (4 atoms, 18×18×18 k-mesh, 1 step): 15 s on 16 vCPUs (Intel Xeon)"}, {"method": "PBE, from the elastic constants", "program": "our DFT code", "structure_from": "PBE", "calculation": "Christoffel's equation for sound", "values": {"longitudinal speed of sound": 5.32, "transverse speed of sound": 2.96, "Debye temperature": 391}, "vCPU_hours": 0.067, "longest_run": "Our DFT code, PBE relaxation in a fixed cell for the elastic constants (4 atoms, 19×19×19 k-mesh, 1 step): 8 s on 16 vCPUs (AMD EPYC)"}, {"method": "PBEsol, from the elastic constants", "program": "our DFT code", "structure_from": "PBEsol", "calculation": "Christoffel's equation for sound", "values": {"longitudinal speed of sound": 5.52, "transverse speed of sound": 3.06, "Debye temperature": 410}, "vCPU_hours": 0.062, "longest_run": "Our DFT code, PBEsol relaxation in a fixed cell for the elastic constants (4 atoms, 19×19×19 k-mesh, 1 step): 7 s on 16 vCPUs (AMD EPYC)"}, {"method": "revPBE, from the elastic constants", "program": "our DFT code", "structure_from": "revPBE", "calculation": "Christoffel's equation for sound", "values": {"longitudinal speed of sound": 5.24, "transverse speed of sound": 2.92, "Debye temperature": 384}, "vCPU_hours": 0.071, "longest_run": "Our DFT code, revPBE relaxation in a fixed cell for the elastic constants (4 atoms, 19×19×19 k-mesh, 1 step): 10 s on 16 vCPUs (Intel Xeon)"}, {"method": "RPBE, from the elastic constants", "program": "our DFT code", "structure_from": "RPBE", "calculation": "Christoffel's equation for sound", "values": {"longitudinal speed of sound": 5.21, "transverse speed of sound": 2.9, "Debye temperature": 382}, "vCPU_hours": 0.11, "longest_run": "Our DFT code, RPBE relaxation in a fixed cell for the elastic constants (4 atoms, 19×19×19 k-mesh, 1 step): 13 s on 16 vCPUs (Intel Xeon)"}], "GGAs with dispersion forces": [{"method": "BEEF-vdW, from the elastic constants", "program": "VASP 6.6.1", "structure_from": "BEEF-vdW", "calculation": "Christoffel's equation for sound", "values": {"longitudinal speed of sound": 5.25, "transverse speed of sound": 2.93, "Debye temperature": 386}}, {"method": "optB86b-vdW, from the elastic constants", "program": "VASP 6.6.1", "structure_from": "optB86b-vdW", "calculation": "Christoffel's equation for sound", "values": {"longitudinal speed of sound": 5.46, "transverse speed of sound": 3.02, "Debye temperature": 403}}, {"method": "optB88-vdW, from the elastic constants", "program": "VASP 6.6.1", "structure_from": "optB88-vdW", "calculation": "Christoffel's equation for sound", "values": {"longitudinal speed of sound": 5.36, "transverse speed of sound": 2.96, "Debye temperature": 392}}, {"method": "PBE+D3, from the elastic constants", "program": "our DFT code", "structure_from": "PBE+D3", "calculation": "Christoffel's equation for sound", "values": {"longitudinal speed of sound": 5.48, "transverse speed of sound": 3.06, "Debye temperature": 409}, "vCPU_hours": 0.071, "longest_run": "Our DFT code, PBE+D3 relaxation in a fixed cell for the elastic constants (4 atoms, 19×19×19 k-mesh, 1 step): 9 s on 16 vCPUs (AMD EPYC)"}, {"method": "rev-vdW-DF2, from the elastic constants", "program": "VASP 6.6.1", "structure_from": "rev-vdW-DF2", "calculation": "Christoffel's equation for sound", "values": {"longitudinal speed of sound": 5.44, "transverse speed of sound": 3.01, "Debye temperature": 401}}, {"method": "revPBE+D3, from the elastic constants", "program": "our DFT code", "structure_from": "revPBE+D3", "calculation": "Christoffel's equation for sound", "values": {"longitudinal speed of sound": 5.54, "transverse speed of sound": 3.12, "Debye temperature": 417}, "vCPU_hours": 0.12, "longest_run": "Our DFT code, revPBE+D3 relaxation in a fixed cell for the elastic constants (4 atoms, 19×19×19 k-mesh, 1 step): 13 s on 16 vCPUs (Intel Xeon)"}, {"method": "rVV10, from the elastic constants", "program": "VASP 6.6.1", "structure_from": "rVV10", "calculation": "Christoffel's equation for sound", "values": {"longitudinal speed of sound": 5.3, "transverse speed of sound": 2.94, "Debye temperature": 386}}, {"method": "vdW-DF-cx, from the elastic constants", "program": "VASP 6.6.1", "structure_from": "vdW-DF-cx", "calculation": "Christoffel's equation for sound", "values": {"longitudinal speed of sound": 5.53, "transverse speed of sound": 3.06, "Debye temperature": 410}}, {"method": "vdW-DF2, from the elastic constants", "program": "VASP 6.6.1", "structure_from": "vdW-DF2", "calculation": "Christoffel's equation for sound", "values": {"longitudinal speed of sound": 4.96, "transverse speed of sound": 2.72, "Debye temperature": 352}}, {"method": "vdW-DF3-opt2, from the elastic constants", "program": "VASP 6.6.1", "structure_from": "vdW-DF3-opt2", "calculation": "Christoffel's equation for sound", "values": {"longitudinal speed of sound": 5.46, "transverse speed of sound": 3.02, "Debye temperature": 403}}], "meta-GGAs": [{"method": "LAK, from the elastic constants", "program": "VASP 6.6.1", "structure_from": "LAK", "calculation": "Christoffel's equation for sound", "values": {"longitudinal speed of sound": 5.24, "transverse speed of sound": 2.92, "Debye temperature": 384}}, {"method": "MS2, from the elastic constants", "program": "VASP 6.6.1", "structure_from": "MS2", "calculation": "Christoffel's equation for sound", "values": {"longitudinal speed of sound": 5.64, "transverse speed of sound": 3.18, "Debye temperature": 427}}, {"method": "OFR2, from the elastic constants", "program": "VASP 6.6.1", "structure_from": "OFR2", "calculation": "Christoffel's equation for sound", "values": {"longitudinal speed of sound": 5.51, "transverse speed of sound": 3.05, "Debye temperature": 409}}, {"method": "revTPSS, from the elastic constants", "program": "VASP 6.6.1", "structure_from": "revTPSS", "calculation": "Christoffel's equation for sound", "values": {"longitudinal speed of sound": 5.61, "transverse speed of sound": 3.14, "Debye temperature": 420}}, {"method": "r²SCAN+D3, from the elastic constants", "program": "our DFT code", "structure_from": "r²SCAN+D3", "calculation": "Christoffel's equation for sound", "values": {"longitudinal speed of sound": 5.57, "transverse speed of sound": 3.1, "Debye temperature": 416}, "vCPU_hours": 0.16, "longest_run": "Our DFT code, r²SCAN+D3 relaxation in a fixed cell for the elastic constants (4 atoms, 19×19×19 k-mesh, 1 step): 21 s on 16 vCPUs (AMD EPYC)"}, {"method": "r²SCAN+D4, from the elastic constants", "program": "our DFT code", "structure_from": "r²SCAN+D4", "calculation": "Christoffel's equation for sound", "values": {"longitudinal speed of sound": 5.55, "transverse speed of sound": 3.08, "Debye temperature": 413}, "vCPU_hours": 0.34, "longest_run": "Our DFT code, r²SCAN+D4 relaxation in a fixed cell for the elastic constants (4 atoms, 19×19×19 k-mesh, 1 step): 37 s on 16 vCPUs (Intel Xeon)"}, {"method": "r²SCAN+rVV10, from the elastic constants", "program": "our DFT code", "structure_from": "r²SCAN+rVV10", "calculation": "Christoffel's equation for sound", "values": {"longitudinal speed of sound": 5.57, "transverse speed of sound": 3.1, "Debye temperature": 415}, "vCPU_hours": 0.16, "longest_run": "Our DFT code, r²SCAN+rVV10 relaxation in a fixed cell for the elastic constants (4 atoms, 19×19×19 k-mesh, 1 step): 20 s on 16 vCPUs (AMD EPYC)"}, {"method": "r²SCAN, from the elastic constants", "program": "our DFT code", "structure_from": "r²SCAN", "calculation": "Christoffel's equation for sound", "values": {"longitudinal speed of sound": 5.5, "transverse speed of sound": 3.05, "Debye temperature": 408}, "vCPU_hours": 0.23, "longest_run": "Our DFT code, r²SCAN relaxation in a fixed cell for the elastic constants (4 atoms, 19×19×19 k-mesh, 1 step): 33 s on 16 vCPUs (Intel Xeon)"}, {"method": "r²SCAN, from the elastic constants", "program": "VASP 6.6.1", "structure_from": "r²SCAN", "calculation": "Christoffel's equation for sound", "values": {"longitudinal speed of sound": 5.51, "transverse speed of sound": 3.06, "Debye temperature": 408}}, {"method": "SCAN, from the elastic constants", "program": "VASP 6.6.1", "structure_from": "SCAN", "calculation": "Christoffel's equation for sound", "values": {"longitudinal speed of sound": 5.61, "transverse speed of sound": 3.12, "Debye temperature": 418}}], "hybrid functionals": [{"method": "B3LYP, from the polycrystal's moduli", "program": "our DFT code", "structure_from": "B3LYP", "calculation": "small strains in a hybrid", "notes": ["Our DFT code strained the relaxed crystal in B3LYP. Its stresses are corrected for a coarse k-mesh by runs of r²SCAN."], "caution": "Some of these results are doubtful; see the notes after them.", "values": {"Debye temperature": 401}, "vCPU_hours": 1.4, "longest_run": "Our DFT code, B3LYP single point for the elastic constants (4 atoms, 686 k-points): 90 s on 16 vCPUs (Intel Xeon)", "notes_on_the_results": {"notes": ["With 686 k-points on the coarse mesh in place of 500, the bulk and shear moduli are 218 and 118 GPa, and single strains' stiffnesses move by up to 1%."]}}, {"method": "HSE06+D3, from the polycrystal's moduli", "program": "our DFT code", "structure_from": "HSE06+D3", "calculation": "small strains in HSE06", "notes": ["Our DFT code strained the relaxed crystal in HSE06+D3. Its stresses are corrected for a coarse k-mesh by runs of r²SCAN+rVV10."], "caution": "Some of these results are doubtful; see the notes after them.", "values": {"Debye temperature": 454}, "vCPU_hours": 2.1, "longest_run": "Our DFT code, HSE06+D3 relaxation in a fixed cell for the elastic constants (4 atoms, 500 k-points, 1 step): 2.5 min on 16 vCPUs (AMD EPYC)", "notes_on_the_results": {"notes": ["With 686 k-points on the coarse mesh in place of 500, the bulk and shear moduli are 272 and 157 GPa, and single strains' stiffnesses move by up to 1%."]}}, {"method": "HSE06, from the polycrystal's moduli", "program": "our DFT code", "structure_from": "HSE06", "calculation": "small strains in HSE06", "notes": ["Our DFT code strained the relaxed crystal in HSE06. Its stresses are corrected for a coarse k-mesh by runs of r²SCAN."], "caution": "Some of these results are doubtful; see the notes after them.", "values": {"Debye temperature": 430}, "vCPU_hours": 1.8, "longest_run": "Our DFT code, HSE06 single point for the elastic constants (4 atoms, 686 k-points): 2.2 min on 16 vCPUs (Intel Xeon)", "notes_on_the_results": {"notes": ["With 686 k-points on the coarse mesh in place of 500, the bulk and shear moduli are 245 and 138 GPa, and single strains' stiffnesses move by up to 1%."]}}, {"method": "HSEsol, from the polycrystal's moduli", "program": "our DFT code", "structure_from": "HSEsol", "calculation": "small strains in a hybrid", "notes": ["Our DFT code strained the relaxed crystal in HSEsol. Its stresses are corrected for a coarse k-mesh by runs of r²SCAN."], "caution": "Some of these results are doubtful; see the notes after them.", "values": {"Debye temperature": 444}, "vCPU_hours": 1.2, "longest_run": "Our DFT code, HSEsol single point for the elastic constants (4 atoms, 686 k-points): 58 s on 16 vCPUs (AMD EPYC)", "notes_on_the_results": {"notes": ["With 686 k-points on the coarse mesh in place of 500, the bulk and shear moduli are 264 and 149 GPa, and single strains' stiffnesses move by up to 1%."]}}, {"method": "PBE0, from the polycrystal's moduli", "program": "our DFT code", "structure_from": "PBE0", "calculation": "small strains in a hybrid", "notes": ["Our DFT code strained the relaxed crystal in PBE0. Its stresses are corrected for a coarse k-mesh by runs of r²SCAN."], "caution": "Some of these results are doubtful; see the notes after them.", "values": {"Debye temperature": 434}, "vCPU_hours": 2.6, "longest_run": "Our DFT code, PBE0 single point for the elastic constants (4 atoms, 686 k-points): 5.0 min on 16 vCPUs (AMD EPYC)", "notes_on_the_results": {"notes": ["With 686 k-points on the coarse mesh in place of 500, the bulk and shear moduli are 247 and 142 GPa, and single strains' stiffnesses move by up to 3%."]}}, {"method": "r²SCAN0, from the polycrystal's moduli", "program": "our DFT code", "structure_from": "r²SCAN0", "calculation": "small strains in a hybrid", "magnetic_order_of_its_ground_state": "ferrimagnetic, too faint to trust", "caution": "Some of these results are doubtful; see the notes after them.", "values": {"Debye temperature": 444}, "vCPU_hours": 5.4, "longest_run": "Our DFT code, r²SCAN0 relaxation in a fixed cell for the elastic constants (4 atoms, 7×7×7 k-mesh, spin-polarised, 1 step): 2.6 min on 16 vCPUs (Intel Xeon)", "notes_on_the_results": {"notes": ["Our DFT code strained the relaxed crystal in r²SCAN0. Its largest moment is 0.06 μB. Its stresses are corrected for a coarse k-mesh by runs of r²SCAN.", "With 500 k-points on the coarse mesh in place of 343, the bulk and shear moduli are 258 and 146 GPa, and single strains' stiffnesses move by up to 5%."]}}, {"method": "r²SCANh, from the polycrystal's moduli", "program": "our DFT code", "structure_from": "r²SCANh", "calculation": "small strains in a hybrid", "notes": ["Our DFT code strained the relaxed crystal in r²SCANh. Its stresses are corrected for a coarse k-mesh by runs of r²SCAN."], "caution": "Some of these results are doubtful; see the notes after them.", "values": {"Debye temperature": 429}, "vCPU_hours": 2.9, "longest_run": "Our DFT code, r²SCANh relaxation in a fixed cell for the elastic constants (4 atoms, 500 k-points, 1 step): 4.0 min on 16 vCPUs (AMD EPYC)", "notes_on_the_results": {"notes": ["With 686 k-points on the coarse mesh in place of 500, the bulk and shear moduli are 248 and 137 GPa, and single strains' stiffnesses move by up to 2%."]}}]}, "notes_on_the_results": {"notes_on_several_methods": [{"methods": ["B3LYP, from the polycrystal's moduli", "HSE06+D3, from the polycrystal's moduli", "HSE06, from the polycrystal's moduli", "HSEsol, from the polycrystal's moduli", "PBE0, from the polycrystal's moduli", "r²SCAN0, from the polycrystal's moduli", "r²SCANh, from the polycrystal's moduli"], "note": "r²SCAN has next to no gap there, so that correction is rough."}]}}